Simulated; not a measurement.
{"material": "amorphous Sb₁₃Te₄₉S₃₈", "family": "selector and phase-change alloys", "design": {"base": "Te", "second": "Sb", "second_percent": 13, "third": "S", "third_percent": 38, "fourth": null, "fourth_percent": 0}, "nominal_atomic_percent": {"S": 38.0, "Sb": 13.0, "Te": 49.0}, "method": "One cell of this glass, which learned potentials quenched from the melt and DFT then relaxed. One cell's values scatter about the glass's. The melts were cooled under a load, which was chosen to bring six trial glasses near their measured densities. So fast a quench leaves more disorder than a real glass has, and the composition may really crystallise or unmix. VASP then calculated the cells in r²SCAN+rVV10 at one k-point, without spin. A cell counts as relaxed if no force is over 0.15 eV/Å. A learned potential proposes how the ions follow a strain or a field, and directions in which it slides are pinned. That can leave one cell's modulus a fifth too high. The moduli are Voigt's averages, an upper bound. Neighbours are counted within 0.4 Å of the sum of their covalent radii but not across four-membered rings, and their means are over the atoms. The mean bond length averages each kind of bond's median. The formation energy is from the elements' crystals and molecules, whose runs had their own cutoff and k-meshes, with no correction. The electrons' responses are plain r²SCAN's. The spectrum is of independent electrons on a finer mesh, with the empty bands raised by HSE06's shift. Tauc's line is fitted where α is 100,000 to 400,000 per cm. The index is at 1550 nm, from that spectrum alone. The index leaves out the defects' absorption, below the Tauc gap or under 0.25 eV in r²SCAN. A nearly gapless cell's index can be a fifth from the others'.", "check_against_measurements": {"summary": "Against measurements on chalcogenide films and glasses, this method's mean error, and its root-mean-square error in a change, were: density 3% low and 4% (32 cases, and 1 with no value); Young's modulus 14% low and 20% (32 cases); index 7% high and 11% (18 cases); dielectric constant κ 4% high and 24% (8 cases, and 2 with no value); Tauc gap 22% low and 29% (27 cases). Over amorphous materials of all sorts, they were 1% high and 2% for 50 bond lengths, and 1% high and 13% for 53 coordination numbers. Between like materials the Tauc gap did no better than predicting no change. There were too few cases to judge dielectric constant κ. No formation energy or thermal conductivity was compared.", "properties": {"density": {"bar": "met", "least_change_taken_as_resolved": "10%"}, "Young's modulus": {"bar": "missed, with an error in a change of 20%, against a bar of 13% and 44% for predicting no change", "least_change_taken_as_resolved": "22%"}, "refractive index": {"bar": "missed, with an error in a change of 11%, against a bar of 3.5% and 22% for predicting no change", "least_change_taken_as_resolved": "13%"}, "mean bond length": {"bar": "missed, with an error in a change of 2.7% among films, against a bar of 2% and 22% for predicting no change", "least_change_taken_as_resolved": "4%"}, "mean coordination number": {"bar": "missed, with an error in a change of 13% (15% among films), against a bar of 10% and 69% for predicting no change", "least_change_taken_as_resolved": "17%"}}, "failed": {"Tauc gap, between like materials": "an error in a change of 29%, against a bar of 9% and 24% for predicting no change"}}, "atoms_in_the_cell": {"S": 37, "Sb": 12, "Te": 48}, "density_g_per_cm3": 4.802, "youngs_modulus_gpa": 19.219, "mean_coordination": 2.268, "mean_bond_length_angstrom": 2.611, "formation_energy_ev_per_atom": 0.031, "bulk_modulus_gpa": 15.396, "shear_modulus_gpa": 7.438, "failures": [], "structure_from_the_learned_potential": {"cubic_cell_side_angstrom": 14.383, "positions_angstrom": {"S": [[9.566, 0.394, 3.702], [6.006, 0.664, 3.89], [0.193, 8.059, 4.57], [9.563, 6.566, 8.981], [9.902, 14.009, 5.548], [5.682, 8.23, 4.573], [0.289, 6.961, 1.347], [0.738, 12.56, 2.053], [10.226, 2.745, 1.71], [11.999, 12.009, 9.652], [13.088, 9.574, 13.649], [7.546, 11.504, 3.803], [2.926, 9.748, 6.062], [10.166, 9.732, 11.318], [2.751, 1.588, 9.372], [7.959, 12.01, 8.154], [0.971, 13.275, 7.811], [7.779, 2.915, 13.464], [1.282, 12.395, 4.027], [7.595, 4.695, 6.552], [2.029, 9.909, 0.765], [2.977, 6.793, 13.292], [3.299, 12.629, 4.195], [11.424, 13.756, 0.749], [11.034, 5.501, 5.775], [14.216, 4.961, 6.883], [7.791, 1.394, 7.543], [1.908, 4.107, 4.229], [13.939, 3.348, 1.304], [0.527, 0.122, 11.457], [12.602, 2.64, 4.411], [3.379, 6.379, 6.963], [4.557, 14.162, 6.961], [10.778, 3.03, 8.178], [9.697, 10.445, 0.584], [4.773, 3.148, 5.929], [4.353, 14.117, 12.17]], "Sb": [[7.485, 13.702, 6.272], [2.282, 13.597, 9.971], [3.243, 7.634, 4.849], [2.434, 4.113, 6.638], [11.75, 5.304, 8.217], [14.033, 9.325, 1.599], [5.357, 1.914, 7.976], [9.729, 3.391, 5.982], [13.902, 4.844, 4.5], [3.673, 0.74, 4.805], [11.129, 11.197, 13.213], [2.676, 7.619, 1.211]], "Te": [[9.756, 12.683, 2.149], [7.41, 13.65, 0.507], [3.524, 2.623, 11.482], [6.443, 9.953, 6.139], [6.33, 1.924, 1.817], [3.903, 5.017, 10.171], [3.453, 13.296, 14.193], [9.737, 7.662, 12.425], [11.57, 7.429, 2.786], [8.993, 13.599, 11.677], [13.983, 0.712, 4.658], [12.487, 6.864, 12.782], [3.194, 4.549, 14.274], [6.535, 12.582, 10.024], [12.723, 8.641, 9.685], [3.517, 10.216, 12.01], [11.609, 4.513, 0.9], [6.214, 8.41, 8.477], [4.323, 10.618, 9.372], [10.885, 14.139, 9.738], [6.041, 8.978, 1.055], [0.627, 3.58, 13.516], [0.085, 12.499, 12.776], [5.82, 4.761, 2.738], [0.861, 5.595, 10.882], [9.768, 1.324, 14.109], [10.904, 4.841, 11.51], [13.547, 0.462, 7.571], [2.93, 1.225, 1.344], [6.433, 6.133, 14.27], [5.891, 11.833, 2.126], [7.584, 2.404, 11.11], [9.272, 6.659, 1.149], [12.432, 2.543, 11.812], [11.827, 11.885, 7.144], [0.867, 10.642, 10.908], [6.826, 4.86, 10.1], [6.679, 7.585, 11.781], [0.498, 9.582, 6.326], [0.129, 0.569, 1.554], [11.928, 11.51, 3.921], [11.559, 9.059, 7.158], [10.204, 9.391, 4.159], [8.319, 5.521, 3.556], [6.527, 10.21, 12.992], [14.079, 3.376, 9.705], [8.341, 6.943, 6.998], [0.845, 7.824, 8.746]]}}, "structure_relaxed_by_dft": {"cubic_cell_side_angstrom": 14.476, "positions_angstrom": {"S": [[9.768, 0.295, 3.73], [5.998, 0.782, 3.903], [0.384, 8.042, 4.419], [9.482, 6.505, 9.09], [10.075, 14.197, 5.652], [6.021, 8.187, 4.769], [0.171, 7.126, 1.178], [0.696, 12.766, 2.14], [10.623, 2.587, 1.698], [11.792, 12.046, 9.597], [12.989, 9.708, 13.573], [7.583, 11.525, 3.764], [3.127, 9.728, 5.883], [10.116, 9.719, 11.309], [2.631, 1.633, 9.559], [7.962, 12.139, 8.22], [0.865, 13.491, 7.967], [8.324, 3.038, 13.408], [1.233, 12.558, 4.116], [7.673, 4.684, 6.561], [1.852, 10.067, 0.65], [2.991, 6.898, 13.377], [3.244, 12.782, 4.284], [11.451, 13.629, 0.735], [11.091, 5.558, 5.867], [14.297, 5.151, 6.907], [7.814, 1.407, 7.618], [1.921, 4.117, 4.356], [14.372, 3.707, 1.304], [0.332, 14.466, 11.572], [12.677, 2.715, 4.512], [3.399, 6.431, 7.08], [4.571, 14.268, 7.012], [10.86, 3.069, 8.237], [9.497, 10.384, 0.49], [4.74, 3.202, 6.12], [4.315, 14.246, 12.376]], "Sb": [[7.642, 13.833, 6.292], [2.197, 13.742, 10.156], [3.611, 7.554, 4.87], [2.309, 4.164, 6.794], [11.72, 5.389, 8.297], [13.962, 9.486, 1.389], [5.382, 1.886, 8.082], [9.84, 3.409, 5.998], [14.018, 4.902, 4.524], [3.678, 0.828, 4.908], [10.902, 11.205, 13.239], [2.558, 7.807, 1.179]], "Te": [[9.709, 12.657, 2.164], [7.434, 13.774, 0.469], [3.683, 2.511, 11.59], [6.641, 10.068, 6.261], [6.294, 2.175, 1.933], [3.692, 4.979, 10.185], [3.252, 13.451, 14.346], [9.702, 7.634, 12.405], [11.643, 7.337, 2.678], [9.016, 14.055, 11.424], [14.006, 0.777, 4.858], [12.396, 6.703, 12.869], [3.91, 4.853, 14.254], [6.546, 12.793, 10.071], [13.305, 8.815, 9.724], [3.77, 10.204, 11.88], [12.023, 4.384, 0.889], [6.163, 8.523, 8.538], [4.38, 10.86, 9.27], [11.237, 14.339, 9.309], [5.856, 9.531, 0.977], [1.282, 3.309, 13.649], [14.219, 12.303, 12.616], [5.932, 4.784, 2.985], [0.639, 5.323, 11.666], [10.03, 1.238, 14.224], [10.832, 4.715, 11.686], [13.751, 0.779, 7.816], [2.783, 1.333, 1.362], [6.453, 6.328, 14.451], [5.899, 12.208, 2.219], [7.81, 2.107, 11.256], [9.371, 6.617, 1.129], [12.26, 2.349, 12.119], [11.45, 11.707, 7.124], [0.829, 10.628, 10.728], [6.492, 5.128, 10.144], [6.545, 7.39, 11.823], [0.729, 9.39, 6.269], [0.029, 0.643, 1.713], [11.807, 11.436, 3.956], [12.047, 8.91, 7.081], [10.338, 9.163, 4.327], [8.51, 5.471, 3.578], [6.441, 10.521, 12.98], [13.994, 3.374, 10.116], [8.307, 6.942, 7.075], [1.273, 7.779, 8.657]]}}, "run_times": ["melt and quench on a learned NEP in LAMMPS, and an anneal on PET-MAD-S 1.6, 6 runs (97 to 103 atoms): 1,410 to 1,556 s each on 4 vCPUs (AMD EPYC).", "r²SCAN+rVV10 relaxation in VASP, 6 runs (97 to 103 atoms): 1,073 to 3,473 s each on 16 vCPUs (AMD EPYC, Intel Xeon).", "r²SCAN response to a field in VASP, 2 runs (97 atoms): 4,227 to 5,124 s each on 16 vCPUs (AMD EPYC).", "r²SCAN+rVV10 elastic constants in VASP, 6 runs (97 to 103 atoms): 904 to 2,416 s each on 16 vCPUs (AMD EPYC, Intel Xeon).", "HSE06 levels in VASP, 4 runs (97 to 103 atoms): 178 to 213 s each on 16 vCPUs (AMD EPYC, Intel Xeon).", "r²SCAN optical spectrum in VASP, 4 runs (97 to 103 atoms): 450 to 957 s each on 16 vCPUs (AMD EPYC, Intel Xeon).", "r²SCAN response to a field in VASP, with no result, 2 runs: 108 to 144 s each on 16 vCPUs (AMD EPYC)."]}